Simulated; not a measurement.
{"formula": "Ce2PaO6", "space_group": "Immm", "property": "magnetic ordering temperature, exchange couplings and magnons", "method": {"name": "r²SCAN linear response, with a classical Monte Carlo", "program": "The DFT code and UppASD 6.0.2", "known_error": "Our tests had too few crystals with such spins to give its error, but a weak ferromagnet's temperature can be over ten times too high."}, "notes": ["These values belong to the calculated collinear order, which may well not be the real one, and another order would have others.", "The spins are turned slightly, with all the electrons free to relax, and the energy is mapped on E = −Σ J e·e over pairs of unit vectors, so a positive J favours parallel spins.", "The response is on a k-mesh of 972 points, with 102 empty bands and a smearing of 0.1 eV.", "The Curie–Weiss temperature is much rougher than an ordering temperature, and can have the wrong sign where couplings compete.", "The remaining notes are on the crystal's structure and ground state.", "Few compounds of Pa have been made, so a missing competing phase is likelier than usual.", "r²SCAN leaves the 4f electron of trivalent Ce at the Fermi level, which can make an insulator a metal. A partly filled 4f shell has several states in r²SCAN, and a calculation can end in one that is up to 0.1 eV per atom above the lowest.", "Without a U, r²SCAN can turn an insulating oxide or halide with moments into a metal.", "r²SCAN can give a metal moments that are too large, or that the real one lacks, and can choose the wrong order."], "caution": "Some of these results are doubtful; see the notes after them.", "values": {"curie_temperature_K": null}, "structure": {"cell": {"a": 3.888, "b": 5.48, "c": 11.498}, "sites": [["Ce", "4i", 0, 0, 0.3331], ["Pa", "2a", 0, 0, 0], ["O", "4h", 0, 0.2641, 0.5], ["O", "8l", 0, 0.243, 0.1598]], "relaxed_in": "r²SCAN", "starting_structure": "a calculated one from the Alexandria database"}, "ground_state": {"method": "r²SCAN", "program": "dft", "energy_above_hull_meV_per_atom": 0, "magnetic_order": "ferromagnetic", "kind_of_order_is_decided_in_this_method": false}, "notes_on_the_results": {"notes": ["Because of the f moments of Ce, none of the figures below is given as a value.", "An oxide or a halide without a gap is often a false metal, whose couplings can be far from the real crystal's.", "In this calculation it is a metal. Its spins are Ce 0.50 μB, with what they induce around them. Spin–orbit coupling is left out, and the functional describes the f moments of Ce badly, so what follows may be far from the truth.", "The chief couplings in meV, each with the first atom's number of such neighbours: Ce–Ce +0.18 (1 at 3.84 Å), +1.6 (4 at 3.87 Å), +8.2 (2 at 3.89 Å), +0.27 (2 at 5.46 Å), +0.17 (2 at 5.48 Å).", "All of one atom's couplings add up to: Ce +24.1 meV. The model fades them out between 7 and 14 Å, and each sum is of the faded ones, though the chief couplings are given whole.", "In the model this order is stable against every small turn, so no spiral, canting or other order lies lower.", "In a classical Monte Carlo (UppASD) it orders at 54 K, against 93 K in mean field. Moments this small change their size as they turn, which the model leaves out, so the temperatures may be wrong by a factor of two or more. The Curie–Weiss temperature is +93 K.", "Magnons, by UppASD's linear spin-wave theory without anisotropy: their band is 164 meV wide, and the stiffness D of ħω = Dq² is 160 meV Å², the geometric mean of three principal values that run from 54 to 550. That is an exchange stiffness A of 0.52 pJ/m. The higher magnons would be broadened by the electrons' spin flips. The model holds these small moments at a fixed size, so its magnons may be far off.", "The remaining notes are on the crystal's structure and ground state.", "The magnetic order is undecided, since the lowest states are too close to rank with confidence.", "Spin–orbit coupling takes the ground state's density of states at the Fermi level from 0.52 to 0.77 per eV per atom. So large a change may come from a sharp peak, and is then unreliable."]}, "run_times": {"this_property": ["r²SCAN single point (9 atoms, 128 k-points, spin-polarised, light settings): 13 s on 4 vCPUs (Intel Xeon).", "r²SCAN single point with exchange couplings (9 atoms, 972 k-points, spin-polarised): 34 min on 16 vCPUs (Intel Xeon).", "UppASD, classical Heisenberg Monte Carlo temperature scan with the model's ground state and spin waves (2 spins and 206 couplings per cell, supercells of some thousands of spins): 21 s on 16 vCPUs (AMD EPYC).", "Together these used 9.2 vCPU-hours."]}}